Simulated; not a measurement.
{"material": "amorphous Zn₄₂Sn₃₂In₂₆ oxide", "family": "amorphous oxide semiconductors", "design": {"base": "Zn", "second": "In", "second_percent": 26, "third": "Sn", "third_percent": 32, "fourth": null, "fourth_percent": 0}, "nominal_atomic_percent": {"In": 10.61, "O": 59.18, "Sn": 13.06, "Zn": 17.14}, "method": "One cell of this glass, which learned potentials quenched from the melt and DFT then relaxed. One cell's values scatter about the glass's. Springs kept the hot anions from pairing. So fast a quench leaves more disorder than a real glass has, and the composition may really crystallise or unmix. VASP then calculated the cells in r²SCAN+rVV10 at one k-point, without spin. A cell counts as relaxed if no force is over 0.15 eV/Å. A learned potential proposes how the ions follow a strain or a field, and directions in which it slides are pinned. That can leave one cell's modulus a fifth too high. The moduli are Voigt's averages, an upper bound. Neighbours are counted within 1.32 times the cation's usual distance to its three nearest anions, and their means are over the cations. The mean bond length averages each kind of bond's median. The formation energy is from the elements' crystals and molecules, whose runs had their own cutoff and k-meshes, with no correction. The electrons' responses are plain r²SCAN's. ε∞ is from our DFT code, by perturbation theory on a 3×3×3 mesh, with the cells as VASP had relaxed them. The ions' part of κ is VASP's, with Born charges from a finite field at one k-point. The spectrum is VASP's, of independent electrons on a 3×3×3 mesh, with the empty bands raised by HSE06's shift. Tauc's line is fitted where α is 30,000 to 200,000 per cm, and no gap is given where it ends well below the cells' lowest transitions. The index is at 633 nm, from our DFT code's ε∞, with that spectrum's dispersion.", "check_against_measurements": {"summary": "Against measurements on dense films and bulk glasses of oxides and oxynitrides, this method's mean error, and its root-mean-square error in a change, were: density 1% low and 5% (45 cases); Young's modulus 18% low and 21% (29 cases); index 1% high and 3% (34 cases); dielectric constant κ 3% low and 37% (76 cases); Tauc gap 13% low and 23% (31 cases, and 1 with no value). Over amorphous materials of all sorts, they were 1% high and 2% for 50 bond lengths, and 1% high and 13% for 53 coordination numbers. No formation energy or thermal conductivity was compared. Those cases had ε∞ from VASP's finite field at one k-point, so the index and κ with our DFT code's ε∞ haven't been compared with measurements.", "properties": {"density": {"bar": "met", "least_change_taken_as_resolved": "12%"}, "Young's modulus": {"bar": "missed, with an error in a change of 21% (23% among films), against a bar of 11% and 64% for predicting no change", "least_change_taken_as_resolved": "26%"}, "refractive index": {"bar": "missed, with an error in a change of 4.1% among films, against a bar of 3.5% and 19% for predicting no change", "least_change_taken_as_resolved": "7%"}, "dielectric constant κ": {"bar": "missed, with an error in a change of 37% (45% among films), against a bar of 15% and 90% for predicting no change", "least_change_taken_as_resolved": "57%"}, "mean bond length": {"bar": "missed, with an error in a change of 2.7% among films, against a bar of 2% and 22% for predicting no change", "least_change_taken_as_resolved": "4%"}, "mean coordination number": {"bar": "missed, with an error in a change of 13% (15% among films), against a bar of 10% and 69% for predicting no change", "least_change_taken_as_resolved": "17%"}}}, "atoms_in_the_cell": {"In": 10, "O": 58, "Sn": 13, "Zn": 17}, "density_g_per_cm3": 6.494, "youngs_modulus_gpa": 112.7, "mean_coordination": 5.325, "mean_bond_length_angstrom": 2.081, "formation_energy_ev_per_atom": -1.702, "static_dielectric_constant": 15.212, "refractive_index": 2.173, "bulk_modulus_gpa": 121.7, "shear_modulus_gpa": 41.875, "electronic_dielectric_constant": 4.437, "hse06_gap_between_levels_at_gamma_ev": 2.034, "failures": [], "structure_from_the_learned_potential": {"cubic_cell_side_angstrom": 10.675, "positions_angstrom": {"In": [[6.488, 7.592, 0.774], [3.129, 5.609, 6.161], [9.231, 5.629, 1.092], [10.197, 1.646, 6.359], [0.357, 3.745, 8.974], [5.037, 0.349, 0.635], [7.69, 2.669, 8.959], [2.347, 0.073, 5.418], [2.128, 0.472, 9.055], [8.273, 4.31, 4.198]], "O": [[9.575, 5.043, 8.254], [7.11, 2.704, 4.918], [3.364, 9.846, 7.768], [8.283, 7.769, 1.832], [4.719, 1.603, 6.466], [8.868, 5.949, 5.356], [2.591, 7.472, 10.112], [8.054, 3.159, 0.307], [10.628, 9.235, 1.553], [4.544, 4.601, 2.112], [10.426, 7.314, 7.222], [5.698, 3.842, 10.074], [5.293, 9.396, 9.489], [1.546, 9.084, 4.242], [6.956, 0.786, 8.712], [3.749, 3.812, 5.106], [5.061, 6.685, 10.068], [9.912, 5.807, 2.985], [10.159, 3.553, 5.408], [4.242, 1.278, 9.483], [0.774, 1.629, 1.777], [1.467, 4.465, 7.26], [4.065, 9.952, 2.307], [9.055, 10.577, 6.77], [8.939, 0.39, 2.454], [8.65, 8.849, 9.633], [1.241, 6.254, 5.191], [9.707, 2.196, 8.321], [3.201, 1.257, 3.911], [6.674, 9.699, 0.939], [1.708, 3.965, 2.868], [4.133, 4.077, 7.579], [7.828, 6.127, 10.326], [6.124, 1.782, 1.959], [3.973, 6.815, 4.543], [6.956, 7.871, 4.926], [6.93, 4.054, 7.614], [9.482, 8.898, 4.564], [6.235, 9.518, 6.914], [9.173, 2.897, 2.94], [1.672, 1.318, 7.013], [6.747, 10.657, 4.248], [2.746, 4.68, 10.572], [6.178, 5.174, 5.162], [4.04, 9.484, 4.955], [7.346, 7.075, 7.996], [9.219, 0.589, 10.523], [3.502, 2.123, 1.377], [2.397, 10.152, 0.256], [4.886, 7.268, 2.085], [10.54, 6.93, 10.425], [7.236, 5.026, 2.376], [0.415, 0.943, 4.597], [2.232, 7.05, 2.13], [4.249, 7.05, 7.23], [1.846, 2.474, 9.651], [0.572, 9.704, 8.987], [10.582, 3.847, 0.427]], "Sn": [[1.023, 8.644, 10.666], [5.635, 3.45, 6.139], [8.684, 9.649, 1.014], [1.852, 3.192, 0.947], [5.174, 0.328, 7.927], [7.793, 9.625, 5.518], [10.495, 5.349, 6.393], [3.939, 8.118, 8.831], [9.527, 2.033, 1.174], [9.222, 6.978, 8.88], [3.343, 8.333, 3.352], [6.239, 3.647, 1.285], [3.616, 6.166, 0.859]], "Zn": [[7.197, 6.375, 6.254], [8.719, 7.302, 3.701], [4.917, 0.297, 3.937], [5.126, 8.113, 5.784], [7.023, 8.999, 8.65], [9.48, 10.573, 8.714], [3.544, 3.115, 3.288], [2.475, 0.505, 2.01], [1.137, 5.822, 3.252], [6.368, 5.443, 9.008], [2.829, 2.842, 6.678], [5.37, 5.8, 3.512], [0.357, 8.122, 5.547], [0.38, 2.718, 3.698], [10.548, 10.151, 3.378], [7.543, 1.485, 3.394], [3.93, 3.334, 9.398]]}}, "structure_relaxed_by_dft": {"cubic_cell_side_angstrom": 10.655, "positions_angstrom": {"In": [[6.475, 7.588, 0.764], [3.126, 5.597, 6.128], [9.213, 5.602, 1.087], [10.173, 1.641, 6.346], [0.36, 3.74, 8.957], [5.019, 0.351, 0.629], [7.68, 2.674, 8.951], [2.356, 0.068, 5.418], [2.12, 0.459, 9.043], [8.272, 4.311, 4.192]], "O": [[9.554, 5.033, 8.242], [7.105, 2.708, 4.924], [3.342, 9.821, 7.731], [8.262, 7.759, 1.83], [4.704, 1.602, 6.446], [8.851, 5.943, 5.363], [2.576, 7.435, 10.063], [8.035, 3.159, 0.325], [10.609, 9.205, 1.562], [4.524, 4.603, 2.097], [10.42, 7.305, 7.222], [5.682, 3.824, 10.055], [5.275, 9.379, 9.461], [1.547, 9.064, 4.229], [6.934, 0.792, 8.701], [3.739, 3.798, 5.097], [5.052, 6.669, 10.04], [9.879, 5.782, 2.985], [10.151, 3.549, 5.407], [4.222, 1.27, 9.457], [0.78, 1.614, 1.767], [1.477, 4.464, 7.252], [4.067, 9.933, 2.291], [9.031, 10.557, 6.761], [8.924, 0.39, 2.453], [8.641, 8.831, 9.634], [1.239, 6.246, 5.176], [9.686, 2.193, 8.304], [3.183, 1.253, 3.903], [6.662, 9.694, 0.915], [1.709, 3.966, 2.857], [4.137, 4.079, 7.564], [7.806, 6.108, 10.309], [6.104, 1.773, 1.975], [3.95, 6.79, 4.51], [6.938, 7.845, 4.902], [6.927, 4.056, 7.6], [9.463, 8.879, 4.56], [6.223, 9.502, 6.898], [9.17, 2.895, 2.947], [1.661, 1.309, 7.007], [6.737, 10.646, 4.246], [2.731, 4.667, 10.538], [6.151, 5.174, 5.165], [4.043, 9.469, 4.938], [7.336, 7.085, 7.984], [9.203, 0.596, 10.503], [3.505, 2.12, 1.367], [2.41, 10.109, 0.258], [4.872, 7.265, 2.067], [10.526, 6.892, 10.418], [7.2, 5.022, 2.389], [0.418, 0.939, 4.593], [2.209, 7.059, 2.093], [4.244, 7.029, 7.2], [1.827, 2.455, 9.639], [0.568, 9.669, 8.988], [10.559, 3.838, 0.429]], "Sn": [[1.03, 8.605, 0.013], [5.624, 3.449, 6.132], [8.669, 9.633, 1.015], [1.849, 3.183, 0.945], [5.159, 0.327, 7.903], [7.775, 9.598, 5.506], [10.483, 5.346, 6.388], [3.928, 8.097, 8.797], [9.513, 2.031, 1.179], [9.204, 6.965, 8.872], [3.341, 8.319, 3.332], [6.211, 3.635, 1.288], [3.607, 6.151, 0.844]], "Zn": [[7.177, 6.361, 6.259], [8.687, 7.286, 3.693], [4.914, 0.305, 3.911], [5.117, 8.092, 5.759], [7.024, 9.012, 8.641], [9.472, 10.567, 8.698], [3.55, 3.107, 3.282], [2.462, 0.498, 2.017], [1.13, 5.822, 3.237], [6.344, 5.434, 8.988], [2.818, 2.831, 6.672], [5.386, 5.801, 3.493], [0.362, 8.106, 5.535], [0.402, 2.712, 3.703], [10.539, 10.126, 3.374], [7.541, 1.492, 3.399], [3.912, 3.324, 9.374]]}}, "run_times": ["r²SCAN response to a field in our DFT code, 4 runs (98 to 103 atoms): 26 to 32 s each on one H100."]}